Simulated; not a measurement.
{"step": "COH* → OH* + C*", "face": "NiAl(110)", "about": "Part of a network of reactions for the thermal atomic layer deposition of NiAl on itself. The slab was cut from the crystal at rev-vdW-DF2's lattice (a = 2.881 Å), and is 6.2 Å thick, with its lowest 50% of atoms held and Al and Ni outermost. In rev-vdW-DF2 it had the lowest surface energy of 8 endings of 5 low-index faces that aren't polar, each in its smallest cell, at chemical potentials midway between those of the film's equilibria with its two neighbouring solids. In rev-vdW-DF2's tests of this slab with Cl, CO and an adatom, a finer k-mesh than the energies' moved an energy of adsorption by up to 0.02 eV (1.2%), a wider cell (where the site was the same) by 0.01 eV (1.1%), and more held layers by 0.04 eV (2.9%), where the percentages are of those energies' mean size.", "method": "Plane-wave PAW DFT in our DFT code. rev-vdW-DF2 made the structures and vibrations, from starts that learned potentials proposed, and r²SCAN+rVV10, optB88-vdW and RPBE are single points on those structures. optB88-vdW is close kin to rev-vdW-DF2, so their agreement shows little, and RPBE has no dispersion, so it binds large fragments too weakly. A star marks what is adsorbed. Each fragment is alone in its cell on a clean face, where a film that grows is crowded and rough. Energies are electronic, with no zero-point energy unless they say so. The slab is Al32Ni32, with its lowest 32 atoms held, in a cell of 0.94 nm² by 22.5 Å, with a dipole correction. Its k-mesh is 2×2 shifted for structures and 3×3 for energies, which are extrapolated from a Gaussian smearing of 0.2 eV. Each energy had a search for lower electronic states. rev-vdW-DF2's also tested for a magnet, and the other methods have spin only where it found one. Wavenumbers are with the slab held still, so by the reduced mass the stretch of a bond to one of its atoms is too low, by up to about half where that atom is much the lighter. Reactants and products are each at their lowest found, and apart, from runs that aren't among those timed here. Atoms count as bonded within 1.22 times the sum of their covalent radii plus 0.1 Å, and hollows of different stacking aren't told apart.", "search": "The learned potential PET-MAD began 18 scans and 40 guesses with the bonds half made, and refined the lowest, which it also tried at 24 other places. Another learned potential climbed from 32 copies of the lowest tops. DFT tried 1 of the lowest paths, and a lower one may exist. Moves between sites and conformers are taken to be faster than the step. One calculator jumped between all these structures, which is the likely cause of any warning on its trajectory's energy.", "known_errors": ["Against 15 barriers of small molecules on Ru, Rh, Ir and NiAl, derived from measurements (three are those of functionals that match molecular beams, one of them RPBE), the mean absolute error was 0.41 eV (46% of the mean size) in rev-vdW-DF2, 0.50 (55%) in r²SCAN+rVV10, 0.35 (39%) in optB88-vdW and 0.16 (18%) in RPBE. On average rev-vdW-DF2 put the 7 from the gas 0.56 eV (77%) too low, the 5 splittings on the surface 0.29 eV (31%) too low and the 3 recombinations 0.28 eV (22%) too high. In rev-vdW-DF2, 29 differences between them of over 0.2 eV (0.87 on average) were 58% off, and 86% had the right sign. So rev-vdW-DF2 missed our pass mark (0.2 eV and 25%, with differences under 50% off and 85% right in sign). RPBE met it. Trends between faces are barely tested. No measured case had a halogen, a precursor or a large ligand, or was on Mo or a silicide.", "A random 162 steps were searched again on PET-MAD alone, about three times as hard and from another seed. In rev-vdW-DF2 its top was over 0.1 eV lower (about 14% of a typical barrier) in 24, and that much higher in 11. Only 10 of the lower ones were converged saddles that lead to the products, and those were at most 0.5 eV lower.", "As a test of the program alone, VASP made r²SCAN+rVV10 single points on the same structures for 1099 steps of smaller fragments without spin. Its barriers differed from our DFT code's by a mean 0.004 eV (0.6% of their mean size), and by at most 0.03."], "outcome": "The top is a saddle that was converged on DFT's forces, with a negative curvature along its mode. DFT relaxations from its two sides gave the structures before and after it. Those could stop at 0.05 eV/Å, so either may be a shelf and no true minimum.", "top_above_the_reactants_eV": {"rev-vdW-DF2": 0.32, "r²SCAN+rVV10": 0.3, "optB88-vdW": 0.26, "RPBE": 0.51, "range": "0.25 eV, 72% of their mean size (0.06 eV without RPBE)"}, "reaction_energy_eV": {"rev-vdW-DF2": -0.91, "r²SCAN+rVV10": -1.06, "optB88-vdW": -1.01, "RPBE": -0.62, "range": "0.44 eV, 49% of their mean size (0.15 eV without RPBE)", "signs": "agree"}, "rates": {"about": "By transition-state theory, at kT/h over the highest in free energy of the top and the two sides, with no tunnelling, diffusion or count of equivalent paths. Where two fragments meet, a constant is per site, and is to be multiplied by both coverages. The adsorbate's atoms vibrate harmonically on a rigid slab, with imaginary modes and those under 50 cm⁻¹ raised to that, which understates the entropy of what is loosely bound.", "°C": [200, 300, 400], "forward": {"rev-vdW-DF2_zero_point_change_to_the_top_eV": -0.03, "rev-vdW-DF2_prefactor_over_the_top_at_300_°C_per_s": "2.8e+12", "log10_rate_constant_per_s": {"rev-vdW-DF2": [9.3, 9.9, 10.3], "r²SCAN+rVV10": [9.5, 10.1, 10.4], "optB88-vdW": [10.0, 10.4, 10.7], "RPBE": [7.4, 8.3, 8.9], "range": [2.6, 2.1, 1.8], "range_without_RPBE": [0.7, 0.5, 0.4]}}, "backward": {"rev-vdW-DF2_zero_point_change_to_the_top_eV": 0.0, "rev-vdW-DF2_prefactor_over_the_top_at_300_°C_per_s": "2.7e+12", "log10_rate_constant_per_s": {"rev-vdW-DF2": [-0.7, 1.6, 3.2], "r²SCAN+rVV10": [-2.1, 0.4, 2.2], "optB88-vdW": [-1.2, 1.2, 2.9], "RPBE": [0.4, 2.5, 4.0], "range": [2.5, 2.1, 1.8], "range_without_RPBE": [1.4, 1.2, 1.0]}}}, "in_rev-vdW-DF2": {"apart": {"COH*": "C to 2 Al and 2 Ni", "C*": "C to 3 Al and 2 Ni", "OH*": "O to 2 Al"}, "along_the_path": {"before": {"eV_against_the_top_on_the_structures_mesh": -0.35, "parting_C1–O2_Å": 1.38, "bonded": "C to 2 Al and 2 Ni"}, "top": {"eV_against_the_top_on_the_structures_mesh": 0.0, "parting_C1–O2_Å": 1.81, "bonded": "C to 3 Al and 2 Ni; O to 1 Al"}, "after": {"eV_against_the_top_on_the_structures_mesh": -0.97, "parting_C1–O2_Å": 3.15, "bonded": "C to 3 Al and 2 Ni; O to 1 Al"}}, "at_the_top": {"bonds_to_the_slab_Å": {"C1–Ni(s)": [1.85, 1.85], "C1–Al(s)": [2.05, 2.14, 2.49], "O2–Al(s)": [1.9]}, "own_bonds_Å": {"O2–H3": 0.98}, "bader_charge_e": -1.81, "bader_charges_e": {"C1": -1.24, "O2": -1.11, "H3": 0.55}, "work_function_eV": {"clean": 4.89, "with_it": 4.72}, "d_band_centre_of_the_bonded_atoms_when_clean_eV": -1.53, "largest_move_of_a_slab_atom_Å": 0.33, "wavenumbers_cm-1": "252i 170 278 417 510 640 670 781 3556", "structure_Å": "C1 0.00 0.00 0.50; O2 0.96 -0.73 1.85; H3 1.38 0.03 2.30; Al(s) 0.07 -0.05 -2.00; Al(s) -1.64 1.16 0.09; Al(s) 1.72 -1.23 0.19; Ni(s) 1.02 1.43 -0.10; Ni(s) -1.01 -1.44 -0.10"}}, "run_times": ["a search for a fragment's poses with the learned potential PET-MAD (67 atoms): 163 s on 16 vCPUs (AMD EPYC).", "a search for a step's saddles with the learned potential PET-MAD (67 atoms): 1,274 s on 16 vCPUs (AMD EPYC).", "rev-vdW-DF2 search for a saddle and its ends in our DFT code, with the learned potential PET-MAD choosing the steps (67 atoms): 334 s on 16 vCPUs (AMD EPYC).", "rev-vdW-DF2 relaxation of a slab in our DFT code (64 atoms): 23 s on 16 vCPUs (AMD EPYC).", "rev-vdW-DF2 single point on a slab in our DFT code, with a search for lower electronic states, 3 runs (64 to 67 atoms): 11 to 222 s each on 16 vCPUs (AMD EPYC).", "r²SCAN+rVV10 single point on a slab in our DFT code, with a search for lower electronic states, 2 runs (64 to 67 atoms): 71 to 113 s each on 16 vCPUs (AMD EPYC).", "optB88-vdW single point on a slab in our DFT code, with a search for lower electronic states, 2 runs (64 to 67 atoms): 18 to 39 s each on 16 vCPUs (AMD EPYC).", "RPBE single point on a slab in our DFT code, with a search for lower electronic states, 2 runs (64 to 67 atoms): 17 to 40 s each on 16 vCPUs (AMD EPYC).", "searches for saddles and their ends with a learned potential, and not DFT (67 atoms): 27 s on one shared H100.", "rev-vdW-DF2 force constants of an adsorbate by finite differences in our DFT code (67 atoms): 216 s on 16 vCPUs (AMD EPYC)."]}